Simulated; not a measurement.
{"series": "β-Hydride elimination from Et in M(NtBu)Et3, in the gas", "what_changes": "the central atom, M", "about": "These values are gathered from the members' own records, and the series may have further members that aren't given here. A pair of members is compared in the methods that have both. The methods disagree on it if two put it in opposite orders, each by more than any stated margin, and it's otherwise too close to tell if one is within that margin. Signs are counted likewise. A percentage is null where the mean size is within the margin. Agreement between methods doesn't show that they're right.", "quantities": [{"quantity": "the reaction's enthalpy at 298 K, in kJ/mol", "methods_and_checks": ["Single points, in Gaussian bases, on PBE0-D3(BJ) structures, with shared vibrational and spin–orbit terms. CCSD(T) is in a triple-zeta basis, with MP2's correction to quadruple zeta. A member may never have been made. The check that follows covers only the members that are marked as within it. On 16 measured enthalpies of reductive elimination (of H2, CH4, SiH4 or a halogen, mostly from groups 13 and 14), ωB97M-V is off by a mean of 11 kJ/mol (3.7%), and passes the marks that were set beforehand."], "members": [{"member": "V(NtBu)Et3", "ωB97M-V": 124.3, "PBE0-D3(BJ)": 136.5, "r²SCAN-D4": 134.1, "ωB97M(2)": 113.3, "CCSD(T)": 111.2}, {"member": "Nb(NtBu)Et3", "ωB97M-V": 111.7, "PBE0-D3(BJ)": 129.3, "r²SCAN-D4": 125.1, "ωB97M(2)": 111.1, "CCSD(T)": 110.0}, {"member": "Ta(NtBu)Et3", "ωB97M-V": 120.5, "PBE0-D3(BJ)": 134.7, "r²SCAN-D4": 128.3, "ωB97M(2)": 120.8, "CCSD(T)": 117.5}], "agreement": {"margin": 4.0, "all methods": {"on_each_member's_sign": {"agree": 3, "disagree": 0}, "on_each_pair's_order": {"agree": 0, "disagree": 1, "too_close_to_tell": 2}}, "PBE0-D3(BJ) against ωB97M-V": {"on_each_member's_sign": {"agree": 3, "disagree": 0}, "on_each_pair's_order": {"agree": 2, "disagree": 0, "too_close_to_tell": 1}, "mean_difference": 14.7, "mean_absolute_difference_as_percent_of_the_mean_size": 12.3, "mean_absolute_difference_in_changes_between_members_as_percent_of_their_mean_size": 42.9}, "r²SCAN-D4 against ωB97M-V": {"on_each_member's_sign": {"agree": 3, "disagree": 0}, "on_each_pair's_order": {"agree": 1, "disagree": 0, "too_close_to_tell": 2}, "mean_difference": 10.3, "mean_absolute_difference_as_percent_of_the_mean_size": 8.7, "mean_absolute_difference_in_changes_between_members_as_percent_of_their_mean_size": 44.4}, "ωB97M(2) against ωB97M-V": {"on_each_member's_sign": {"agree": 3, "disagree": 0}, "on_each_pair's_order": {"agree": 1, "disagree": 0, "too_close_to_tell": 2}, "mean_difference": -3.77, "mean_absolute_difference_as_percent_of_the_mean_size": 3.3, "mean_absolute_difference_in_changes_between_members_as_percent_of_their_mean_size": 89.7}, "CCSD(T) against ωB97M-V": {"on_each_member's_sign": {"agree": 3, "disagree": 0}, "on_each_pair's_order": {"agree": 1, "disagree": 0, "too_close_to_tell": 2}, "mean_difference": -5.93, "mean_absolute_difference_as_percent_of_the_mean_size": 5.0, "mean_absolute_difference_in_changes_between_members_as_percent_of_their_mean_size": 90.5}}}]}